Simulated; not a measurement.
{"material": "amorphous Ba₀.₆Al₀.₄O₁.₂ on 4H-SiC", "family": "amorphous insulators on GaN and silicon carbide", "design": {"channel": "4H-SiC", "host": "Ba", "guest": "Al", "share": 0.4, "nitrogen": 0}, "what": "one periodic stack of amorphous Ba₀.₆Al₀.₄O₁.₂ and 4H-SiC(0001), with two interfaces", "formula": "Al18Ba27C120H24O66Si120", "method": "Quenched from the melt with the learned potential PET-MAD, and partly relaxed in r²SCAN with the channel's inner planes held. The barriers use this stack's line-up, HSE06 edges for the channel, and dielectric-dependent PBE0 edges for the vibrating glass. The channel is two mirrored halves, whose backs are capped with hydrogen and face each other across a gap.", "check_against_measurements": {"summary": "Barriers for holes were compared with 18 photoemission values from three groups, mostly of simple oxides on GaN. A change of insulator within one group's values was 0.63 eV off, against 1.03 eV for predicting no change, but among the metal oxides alone it was hardly better than predicting no change. Barriers for electrons failed the same check (1.6 eV off, no better than no change), and oxynitrides, the interface's own dipole and the other properties are unchecked.", "properties": {"barrier for holes": {"bar": "missed, with an error in a change of 0.63 eV, where 0.5 was allowed and predicting no change gives 1.03", "least_change_taken_as_resolved": "0.65 eV"}}, "failed": {"barrier for electrons": "an error in a change of 1.63 eV, against a bar of 0.50 and 1.60 for predicting no change"}}, "known_limit": "Against 12 measured cases on GaN and SiC, ten of this method's conduction edges were within about 0.8 eV, as often high as low. MgO's was about 3 eV too low, and that of an oxide of Al and Ti 1.5 eV too high. So a change in the barrier for electrons between insulators was no better than predicting none.", "caveats": ["By our own rule, a cell is partly crystallised if its cations' strongest Bragg peak is over half a perfect crystal's. Glassy ones have 0.15 to 0.4 of it, and some lie between.", "The hybrid's gaps of these glasses can miss those of real films by about 2 eV either way. Silica's is 9.9 eV against a measured 8.9 (Afanas'ev and Stesmans, 2000), and MgO's barriers on GaN are 2.3 eV for holes and 0.1 for electrons, against a measured 1.2 and 2.8 (Supardan and colleagues, 2019)."], "quench_ps": 13.8, "partly_crystallised": false, "strongest_bragg_peak_of_the_cations": 0.364, "barriers_ev": {"electrons": 0.862, "holes": 1.358}, "r2scan_gap_at_one_k_point_ev": 1.946, "largest_force_left_ev_angstrom": 0.079, "structure_from_learned_potential": {"lattice_angstrom": [[9.228, 5.328, 0.0], [-9.228, 5.328, 0.0], [0.0, 0.0, 50.006]], "sites_fractional": [["Si", 0.0026, 0.5011, 0.5507], ["Si", 0.1666, 0.835, 0.5485], ["Si", 0.0013, 0.0045, 0.5503], ["Si", 0.172, 0.3406, 0.5498], ["Si", 0.3371, 0.6687, 0.5509], ["Si", 0.3313, 0.1687, 0.5476], ["Si", 0.5046, 0.5012, 0.5489], ["Si", 0.6686, 0.8367, 0.5393], ["Si", 0.4964, 0.0069, 0.5476], ["Si", 0.6663, 0.3362, 0.5391], ["Si", 0.837, 0.6741, 0.5496], ["Si", 0.8367, 0.175, 0.5499], ["C", 0.1689, 0.6679, 0.5369], ["C", 0.3315, 0.0017, 0.5344], ["C", 0.1661, 0.1701, 0.536], ["C", 0.3395, 0.5054, 0.5362], ["C", 0.5007, 0.839, 0.5361], ["C", 0.4983, 0.3342, 0.5342], ["C", 0.6691, 0.6692, 0.5351], ["C", 0.8353, 0.006, 0.5358], ["C", 0.6674, 0.1683, 0.5352], ["C", 0.8349, 0.5042, 0.5361], ["C", 0.0012, 0.8374, 0.5361], ["C", 0.002, 0.3366, 0.5362], ["Si", 0.167, 0.6659, 0.4987], ["Si", 0.3321, 0.9998, 0.4974], ["Si", 0.1661, 0.1668, 0.4983], ["Si", 0.3337, 0.5008, 0.4985], ["Si", 0.4983, 0.8335, 0.4973], ["Si", 0.4982, 0.3331, 0.4965], ["Si", 0.6671, 0.6664, 0.497], ["Si", 0.8354, 0.0023, 0.4973], ["Si", 0.667, 0.1662, 0.4969], ["Si", 0.8353, 0.5018, 0.4974], ["Si", 0.0007, 0.8346, 0.4983], ["Si", 0.001, 0.3343, 0.4985], ["C", 0.1667, 0.5, 0.4852], ["C", 0.3333, 0.8333, 0.4852], ["C", 0.1667, 1.0, 0.4852], ["C", 0.3333, 0.3333, 0.4852], ["C", 0.5, 0.6667, 0.4852], ["C", 0.5, 0.1667, 0.4852], ["C", 0.6667, 0.5, 0.4852], ["C", 0.8333, 0.8333, 0.4852], ["C", 0.6667, 1.0, 0.4852], ["C", 0.8333, 0.3333, 0.4852], ["C", 0.0, 0.6667, 0.4852], ["C", 0.0, 0.1667, 0.4852], ["Si", 0.1667, 0.5, 0.4473], ["Si", 0.3333, 0.8333, 0.4473], ["Si", 0.1667, 1.0, 0.4473], ["Si", 0.3333, 0.3333, 0.4473], ["Si", 0.5, 0.6667, 0.4473], ["Si", 0.5, 0.1667, 0.4473], ["Si", 0.6667, 0.5, 0.4473], ["Si", 0.8333, 0.8333, 0.4473], ["Si", 0.6667, 1.0, 0.4473], ["Si", 0.8333, 0.3333, 0.4473], ["Si", 0.0, 0.6667, 0.4473], ["Si", 0.0, 0.1667, 0.4473], ["C", 0.1667, 0.6667, 0.4347], ["C", 0.3333, 0.0, 0.4347], ["C", 0.1667, 0.1667, 0.4347], ["C", 0.3333, 0.5, 0.4347], ["C", 0.5, 0.8333, 0.4347], ["C", 0.5, 0.3333, 0.4347], ["C", 0.6667, 0.6667, 0.4347], ["C", 0.8333, 0.0, 0.4347], ["C", 0.6667, 0.1667, 0.4347], ["C", 0.8333, 0.5, 0.4347], ["C", 0.0, 0.8333, 0.4347], ["C", 0.0, 0.3333, 0.4347], ["Si", 0.1667, 0.6667, 0.397], ["Si", 0.3333, 0.0, 0.397], ["Si", 0.1667, 0.1667, 0.397], ["Si", 0.3333, 0.5, 0.397], ["Si", 0.5, 0.8333, 0.397], ["Si", 0.5, 0.3333, 0.397], ["Si", 0.6667, 0.6667, 0.397], ["Si", 0.8333, 0.0, 0.397], ["Si", 0.6667, 0.1667, 0.397], ["Si", 0.8333, 0.5, 0.397], ["Si", 0.0, 0.8333, 0.397], ["Si", 0.0, 0.3333, 0.397], ["C", 1.0, 0.5, 0.3845], ["C", 0.1667, 0.8333, 0.3845], ["C", 0.0, 0.0, 0.3845], ["C", 0.1667, 0.3333, 0.3845], ["C", 0.3333, 0.6667, 0.3845], ["C", 0.3333, 0.1667, 0.3845], ["C", 0.5, 0.5, 0.3845], ["C", 0.6667, 0.8333, 0.3845], ["C", 0.5, 1.0, 0.3845], ["C", 0.6667, 0.3333, 0.3845], ["C", 0.8333, 0.6667, 0.3845], ["C", 0.8333, 0.1667, 0.3845], ["Si", 1.0, 0.5, 0.3466], ["Si", 0.1667, 0.8333, 0.3466], ["Si", 0.0, 0.0, 0.3466], ["Si", 0.1667, 0.3333, 0.3466], ["Si", 0.3333, 0.6667, 0.3466], ["Si", 0.3333, 0.1667, 0.3466], ["Si", 0.5, 0.5, 0.3466], ["Si", 0.6667, 0.8333, 0.3466], ["Si", 0.5, 1.0, 0.3466], ["Si", 0.6667, 0.3333, 0.3466], ["Si", 0.8333, 0.6667, 0.3466], ["Si", 0.8333, 0.1667, 0.3466], ["C", 0.1667, 0.6667, 0.334], ["C", 0.3333, 0.0, 0.334], ["C", 0.1667, 0.1667, 0.334], ["C", 0.3333, 0.5, 0.334], ["C", 0.5, 0.8333, 0.334], ["C", 0.5, 0.3333, 0.334], ["C", 0.6667, 0.6667, 0.334], ["C", 0.8333, 0.0, 0.334], ["C", 0.6667, 0.1667, 0.334], ["C", 0.8333, 0.5, 0.334], ["C", 0.0, 0.8333, 0.334], ["C", 0.0, 0.3333, 0.334], ["H", 0.1667, 0.6667, 0.3126], ["H", 0.3333, 0.0, 0.3126], ["H", 0.1667, 0.1667, 0.3126], ["H", 0.3333, 0.5, 0.3126], ["H", 0.5, 0.8333, 0.3126], ["H", 0.5, 0.3333, 0.3126], ["H", 0.6667, 0.6667, 0.3126], ["H", 0.8333, 0.0, 0.3126], ["H", 0.6667, 0.1667, 0.3126], ["H", 0.8333, 0.5, 0.3126], ["H", 0.0, 0.8333, 0.3126], ["H", 0.0, 0.3333, 0.3126], ["Si", 0.0022, 0.5019, 0.9983], ["Si", 0.1671, 0.8356, 0.9976], ["Si", 0.0003, 0.0003, 0.0095], ["Si", 0.1633, 0.3316, 0.9994], ["Si", 0.3328, 0.6687, 0.9999], ["Si", 0.3336, 0.1646, 0.9985], ["Si", 0.4993, 0.5033, 0.9999], ["Si", 0.6661, 0.8348, 0.0001], ["Si", 0.5012, 0.0026, 0.9999], ["Si", 0.6683, 0.3364, 0.9997], ["Si", 0.8309, 0.6733, 0.9993], ["Si", 0.8343, 0.1722, 0.9988], ["C", 0.1668, 0.6695, 0.0116], ["C", 0.333, 0.9999, 0.012], ["C", 0.1686, 0.1677, 0.0131], ["C", 0.3309, 0.4997, 0.0122], ["C", 0.5002, 0.8355, 0.0127], ["C", 0.4991, 0.3348, 0.0114], ["C", 0.6648, 0.6689, 0.0132], ["C", 0.833, 0.0031, 0.0119], ["C", 0.668, 0.1693, 0.0128], ["C", 0.8346, 0.5048, 0.0114], ["C", 0.0013, 0.8336, 0.0131], ["C", 0.9992, 0.3344, 0.0123], ["Si", 0.167, 0.6673, 0.0497], ["Si", 0.3335, 0.9997, 0.0498], ["Si", 0.1684, 0.1679, 0.0512], ["Si", 0.3328, 0.5003, 0.0501], ["Si", 0.4993, 0.8332, 0.0503], ["Si", 0.5001, 0.3335, 0.0498], ["Si", 0.6657, 0.6663, 0.0504], ["Si", 0.832, 0.0007, 0.0511], ["Si", 0.6671, 0.1677, 0.0502], ["Si", 0.8334, 0.5005, 0.0496], ["Si", 0.0007, 0.8321, 0.0512], ["Si", 0.9997, 0.3342, 0.05], ["C", 0.1667, 0.5, 0.0628], ["C", 0.3333, 0.8333, 0.0628], ["C", 0.1667, 1.0, 0.0628], ["C", 0.3333, 0.3333, 0.0628], ["C", 0.5, 0.6667, 0.0628], ["C", 0.5, 0.1667, 0.0628], ["C", 0.6667, 0.5, 0.0628], ["C", 0.8333, 0.8333, 0.0628], ["C", 0.6667, 1.0, 0.0628], ["C", 0.8333, 0.3333, 0.0628], ["C", 0.0, 0.6667, 0.0628], ["C", 0.0, 0.1667, 0.0628], ["Si", 0.1667, 0.5, 0.1007], ["Si", 0.3333, 0.8333, 0.1007], ["Si", 0.1667, 1.0, 0.1007], ["Si", 0.3333, 0.3333, 0.1007], ["Si", 0.5, 0.6667, 0.1007], ["Si", 0.5, 0.1667, 0.1007], ["Si", 0.6667, 0.5, 0.1007], ["Si", 0.8333, 0.8333, 0.1007], ["Si", 0.6667, 1.0, 0.1007], ["Si", 0.8333, 0.3333, 0.1007], ["Si", 0.0, 0.6667, 0.1007], ["Si", 0.0, 0.1667, 0.1007], ["C", 0.1667, 0.6667, 0.1133], ["C", 0.3333, 0.0, 0.1133], ["C", 0.1667, 0.1667, 0.1133], ["C", 0.3333, 0.5, 0.1133], ["C", 0.5, 0.8333, 0.1133], ["C", 0.5, 0.3333, 0.1133], ["C", 0.6667, 0.6667, 0.1133], ["C", 0.8333, 0.0, 0.1133], ["C", 0.6667, 0.1667, 0.1133], ["C", 0.8333, 0.5, 0.1133], ["C", 0.0, 0.8333, 0.1133], ["C", 0.0, 0.3333, 0.1133], ["Si", 0.1667, 0.6667, 0.1511], ["Si", 0.3333, 0.0, 0.1511], ["Si", 0.1667, 0.1667, 0.1511], ["Si", 0.3333, 0.5, 0.1511], ["Si", 0.5, 0.8333, 0.1511], ["Si", 0.5, 0.3333, 0.1511], ["Si", 0.6667, 0.6667, 0.1511], ["Si", 0.8333, 0.0, 0.1511], ["Si", 0.6667, 0.1667, 0.1511], ["Si", 0.8333, 0.5, 0.1511], ["Si", 0.0, 0.8333, 0.1511], ["Si", 0.0, 0.3333, 0.1511], ["C", 1.0, 0.5, 0.1635], ["C", 0.1667, 0.8333, 0.1635], ["C", 0.0, 0.0, 0.1635], ["C", 0.1667, 0.3333, 0.1635], ["C", 0.3333, 0.6667, 0.1635], ["C", 0.3333, 0.1667, 0.1635], ["C", 0.5, 0.5, 0.1635], ["C", 0.6667, 0.8333, 0.1635], ["C", 0.5, 1.0, 0.1635], ["C", 0.6667, 0.3333, 0.1635], ["C", 0.8333, 0.6667, 0.1635], ["C", 0.8333, 0.1667, 0.1635], ["Si", 1.0, 0.5, 0.2014], ["Si", 0.1667, 0.8333, 0.2014], ["Si", 0.0, 0.0, 0.2014], ["Si", 0.1667, 0.3333, 0.2014], ["Si", 0.3333, 0.6667, 0.2014], ["Si", 0.3333, 0.1667, 0.2014], ["Si", 0.5, 0.5, 0.2014], ["Si", 0.6667, 0.8333, 0.2014], ["Si", 0.5, 1.0, 0.2014], ["Si", 0.6667, 0.3333, 0.2014], ["Si", 0.8333, 0.6667, 0.2014], ["Si", 0.8333, 0.1667, 0.2014], ["C", 0.1667, 0.6667, 0.214], ["C", 0.3333, 0.0, 0.214], ["C", 0.1667, 0.1667, 0.214], ["C", 0.3333, 0.5, 0.214], ["C", 0.5, 0.8333, 0.214], ["C", 0.5, 0.3333, 0.214], ["C", 0.6667, 0.6667, 0.214], ["C", 0.8333, 0.0, 0.214], ["C", 0.6667, 0.1667, 0.214], ["C", 0.8333, 0.5, 0.214], ["C", 0.0, 0.8333, 0.214], ["C", 0.0, 0.3333, 0.214], ["H", 0.1667, 0.6667, 0.2354], ["H", 0.3333, 0.0, 0.2354], ["H", 0.1667, 0.1667, 0.2354], ["H", 0.3333, 0.5, 0.2354], ["H", 0.5, 0.8333, 0.2354], ["H", 0.5, 0.3333, 0.2354], ["H", 0.6667, 0.6667, 0.2354], ["H", 0.8333, 0.0, 0.2354], ["H", 0.6667, 0.1667, 0.2354], ["H", 0.8333, 0.5, 0.2354], ["H", 0.0, 0.8333, 0.2354], ["H", 0.0, 0.3333, 0.2354], ["O", 0.2673, 0.2339, 0.7703], ["O", 0.7379, 0.895, 0.7668], ["Al", 0.9315, 0.6921, 0.8144], ["Al", 0.0132, 0.9999, 0.6933], ["O", 0.1638, 0.0518, 0.671], ["Al", 0.1129, 0.7863, 0.8697], ["O", 0.1524, 0.307, 0.9678], ["Ba", 0.8615, 0.2431, 0.6804], ["O", 0.1722, 0.1003, 0.8205], ["O", 0.2091, 0.2532, 0.9137], ["Ba", 0.422, 0.0712, 0.8287], ["Ba", 0.6611, 0.074, 0.7491], ["O", 0.3131, 0.5656, 0.7066], ["O", 0.9901, 0.5005, 0.5825], ["O", 0.5983, 0.4719, 0.7033], ["O", 0.5359, 0.5985, 0.8006], ["O", 0.8221, 0.1714, 0.5817], ["O", 0.9069, 0.5919, 0.6382], ["O", 0.8356, 0.672, 0.5812], ["Ba", 0.5606, 0.6519, 0.7425], ["O", 0.7593, 0.0353, 0.6461], ["O", 0.1575, 0.839, 0.9655], ["O", 0.3038, 0.5644, 0.8744], ["O", 0.5494, 0.7943, 0.8671], ["O", 0.8195, 0.1662, 0.9662], ["Al", 0.1672, 0.5592, 0.6862], ["O", 0.9354, 0.0937, 0.8482], ["Al", 0.4204, 0.7564, 0.6987], ["Al", 0.3576, 0.5699, 0.8016], ["Ba", 0.2743, 0.7954, 0.7715], ["O", 0.4292, 0.8525, 0.7277], ["O", 0.3202, 0.1576, 0.9665], ["O", 0.3134, 0.2787, 0.6371], ["Al", 0.4871, 0.6343, 0.8875], ["O", 0.4077, 0.1997, 0.7258], ["O", 0.0042, 0.6593, 0.8439], ["O", 0.5136, 0.0153, 0.9672], ["Ba", 0.3078, 0.3441, 0.6867], ["Ba", 0.727, 0.0683, 0.8818], ["Ba", 0.4692, 0.3331, 0.9306], ["O", 0.0226, 0.1579, 0.7066], ["Ba", 0.16, 0.66, 0.6222], ["Ba", 0.6847, 0.8652, 0.8159], ["O", 0.4358, 0.0819, 0.7765], ["Al", 0.0209, 0.9916, 0.8409], ["Al", 0.3637, 0.7262, 0.8554], ["O", 0.0735, 0.7087, 0.9018], ["O", 0.302, 0.8439, 0.8646], ["Al", 0.2741, 0.2642, 0.8046], ["Ba", 0.2756, 0.9461, 0.7038], ["Al", 0.4244, 0.2246, 0.7602], ["Ba", 0.2495, 0.2994, 0.866], ["Ba", 0.8506, 0.6321, 0.6855], ["Ba", 0.9981, 0.9558, 0.7656], ["Ba", 0.8452, 0.4851, 0.7505], ["Ba", 0.0694, 0.0529, 0.9442], ["Al", 0.7089, 0.8651, 0.6615], ["O", 0.6542, 0.7417, 0.6347], ["Ba", 0.8808, 0.5726, 0.9354], ["O", 0.3491, 0.6734, 0.9669], ["Al", 0.6664, 0.1687, 0.9525], ["O", 0.5399, 0.5044, 0.8849], ["O", 0.5757, 0.3999, 0.7678], ["O", 0.5349, 0.4924, 0.5797], ["Ba", 0.7394, 0.4285, 0.6051], ["O", 0.9051, 0.8403, 0.8208], ["O", 0.4865, 0.0169, 0.5801], ["O", 0.1849, 0.3566, 0.5814], ["O", 0.3656, 0.7161, 0.8202], ["Ba", 0.1232, 0.3627, 0.7457], ["O", 0.7005, 0.2693, 0.7137], ["Al", 0.5861, 0.4653, 0.8004], ["O", 0.3057, 0.9952, 0.628], ["O", 0.3187, 0.5886, 0.7688], ["Ba", 0.7282, 0.4582, 0.8621], ["O", 0.1803, 0.8531, 0.5811], ["O", 0.8354, 0.702, 0.9679], ["O", 0.0147, 0.7201, 0.7832], ["O", 0.022, 0.522, 0.7073], ["O", 0.6684, 0.3258, 0.9667], ["O", 0.3609, 0.687, 0.5827], ["O", 0.2845, 0.7418, 0.6755], ["O", 0.4776, 0.68, 0.9207], ["Ba", 0.4139, 0.5235, 0.618], ["O", 0.873, 0.8822, 0.6722], ["Al", 0.5556, 0.2896, 0.7031], ["Ba", 0.9478, 0.8366, 0.6219], ["O", 0.8999, 0.3083, 0.7727], ["O", 0.6873, 0.2109, 0.8475], ["O", 0.468, 0.1959, 0.673], ["O", 0.1279, 0.4412, 0.6588], ["O", 0.3417, 0.167, 0.5797], ["Ba", 0.0403, 0.2158, 0.6187], ["Al", 0.3216, 0.1314, 0.6499], ["Al", 0.33, 0.0137, 0.5942], ["O", 0.0985, 0.9444, 0.8671], ["O", 0.5033, 0.5232, 0.9669], ["O", 0.2261, 0.3954, 0.8133], ["O", 0.0192, 0.8827, 0.718], ["O", 0.9844, 0.0063, 0.582], ["Al", 0.5124, 0.6837, 0.9542], ["O", 0.6392, 0.1777, 0.9188], ["Ba", 0.1662, 0.4592, 0.93], ["O", 0.4488, 0.3242, 0.8199], ["Ba", 0.6434, 0.9236, 0.6027], ["Ba", 0.9433, 0.3364, 0.8203], ["Ba", 0.3279, 0.8611, 0.9283], ["O", 0.7604, 0.5284, 0.813], ["O", 0.6607, 0.8343, 0.9676], ["O", 0.5944, 0.8111, 0.6892], ["O", 0.0098, 0.4989, 0.9662]]}, "structure_after_r2scan": {"lattice_angstrom": [[9.228, 5.328, 0.0], [-9.228, 5.328, 0.0], [0.0, 0.0, 50.006]], "sites_fractional": [["Si", 0.0027, 0.4981, 0.5506], ["Si", 0.1664, 0.8319, 0.5485], ["Si", 0.0002, 0.0001, 0.5503], ["Si", 0.1714, 0.3368, 0.5499], ["Si", 0.3373, 0.6649, 0.551], ["Si", 0.3322, 0.1649, 0.5482], ["Si", 0.504, 0.4989, 0.5487], ["Si", 0.6689, 0.8341, 0.5392], ["Si", 0.4976, 0.0029, 0.5476], ["Si", 0.6658, 0.3338, 0.5397], ["Si", 0.8373, 0.6719, 0.5495], ["Si", 0.835, 0.1704, 0.55], ["C", 0.169, 0.6654, 0.537], ["C", 0.3322, 0.9988, 0.5347], ["C", 0.1668, 0.167, 0.5365], ["C", 0.3383, 0.5019, 0.5361], ["C", 0.5007, 0.8355, 0.5359], ["C", 0.4979, 0.3314, 0.5344], ["C", 0.6691, 0.6669, 0.535], ["C", 0.8353, 0.0033, 0.5356], ["C", 0.6673, 0.1666, 0.5353], ["C", 0.835, 0.5019, 0.5361], ["C", 0.0017, 0.8349, 0.5359], ["C", 0.0015, 0.3332, 0.5364], ["Si", 0.1671, 0.6654, 0.4989], ["Si", 0.3322, 0.9995, 0.4976], ["Si", 0.1664, 0.1661, 0.4987], ["Si", 0.3335, 0.5002, 0.4986], ["Si", 0.4983, 0.8329, 0.4973], ["Si", 0.4979, 0.3323, 0.4968], ["Si", 0.667, 0.6662, 0.497], ["Si", 0.8353, 0.0018, 0.4973], ["Si", 0.6669, 0.1663, 0.497], ["Si", 0.835, 0.5012, 0.4975], ["Si", 0.0008, 0.8341, 0.4984], ["Si", 0.0008, 0.3336, 0.4987], ["C", 0.1667, 0.5, 0.4852], ["C", 0.3333, 0.8333, 0.4852], ["C", 0.1667, 1.0, 0.4852], ["C", 0.3333, 0.3333, 0.4852], ["C", 0.5, 0.6667, 0.4852], ["C", 0.5, 0.1667, 0.4852], ["C", 0.6667, 0.5, 0.4852], ["C", 0.8333, 0.8333, 0.4852], ["C", 0.6667, 1.0, 0.4852], ["C", 0.8333, 0.3333, 0.4852], ["C", 0.0, 0.6667, 0.4852], ["C", 0.0, 0.1667, 0.4852], ["Si", 0.1667, 0.5, 0.4473], ["Si", 0.3333, 0.8333, 0.4473], ["Si", 0.1667, 1.0, 0.4473], ["Si", 0.3333, 0.3333, 0.4473], ["Si", 0.5, 0.6667, 0.4473], ["Si", 0.5, 0.1667, 0.4473], ["Si", 0.6667, 0.5, 0.4473], ["Si", 0.8333, 0.8333, 0.4473], ["Si", 0.6667, 1.0, 0.4473], ["Si", 0.8333, 0.3333, 0.4473], ["Si", 0.0, 0.6667, 0.4473], ["Si", 0.0, 0.1667, 0.4473], ["C", 0.1667, 0.6667, 0.4347], ["C", 0.3333, 0.0, 0.4347], ["C", 0.1667, 0.1667, 0.4347], ["C", 0.3333, 0.5, 0.4347], ["C", 0.5, 0.8333, 0.4347], ["C", 0.5, 0.3333, 0.4347], ["C", 0.6667, 0.6667, 0.4347], ["C", 0.8333, 0.0, 0.4347], ["C", 0.6667, 0.1667, 0.4347], ["C", 0.8333, 0.5, 0.4347], ["C", 0.0, 0.8333, 0.4347], ["C", 0.0, 0.3333, 0.4347], ["Si", 0.1667, 0.6667, 0.397], ["Si", 0.3333, 0.0, 0.397], ["Si", 0.1667, 0.1667, 0.397], ["Si", 0.3333, 0.5, 0.397], ["Si", 0.5, 0.8333, 0.397], ["Si", 0.5, 0.3333, 0.397], ["Si", 0.6667, 0.6667, 0.397], ["Si", 0.8333, 0.0, 0.397], ["Si", 0.6667, 0.1667, 0.397], ["Si", 0.8333, 0.5, 0.397], ["Si", 0.0, 0.8333, 0.397], ["Si", 0.0, 0.3333, 0.397], ["C", 1.0, 0.5, 0.3845], ["C", 0.1667, 0.8333, 0.3845], ["C", 0.0, 0.0, 0.3845], ["C", 0.1667, 0.3333, 0.3845], ["C", 0.3333, 0.6667, 0.3845], ["C", 0.3333, 0.1667, 0.3845], ["C", 0.5, 0.5, 0.3845], ["C", 0.6667, 0.8333, 0.3845], ["C", 0.5, 1.0, 0.3845], ["C", 0.6667, 0.3333, 0.3845], ["C", 0.8333, 0.6667, 0.3845], ["C", 0.8333, 0.1667, 0.3845], ["Si", 1.0, 0.5, 0.3466], ["Si", 0.1667, 0.8333, 0.3466], ["Si", 0.0, 0.0, 0.3466], ["Si", 0.1667, 0.3333, 0.3466], ["Si", 0.3333, 0.6667, 0.3466], ["Si", 0.3333, 0.1667, 0.3466], ["Si", 0.5, 0.5, 0.3466], ["Si", 0.6667, 0.8333, 0.3466], ["Si", 0.5, 1.0, 0.3466], ["Si", 0.6667, 0.3333, 0.3466], ["Si", 0.8333, 0.6667, 0.3466], ["Si", 0.8333, 0.1667, 0.3466], ["C", 0.1667, 0.6667, 0.334], ["C", 0.3333, 0.0, 0.334], ["C", 0.1667, 0.1667, 0.334], ["C", 0.3333, 0.5, 0.334], ["C", 0.5, 0.8333, 0.334], ["C", 0.5, 0.3333, 0.334], ["C", 0.6667, 0.6667, 0.334], ["C", 0.8333, 0.0, 0.334], ["C", 0.6667, 0.1667, 0.334], ["C", 0.8333, 0.5, 0.334], ["C", 0.0, 0.8333, 0.334], ["C", 0.0, 0.3333, 0.334], ["H", 0.1667, 0.6667, 0.3126], ["H", 0.3333, 0.0, 0.3126], ["H", 0.1667, 0.1667, 0.3126], ["H", 0.3333, 0.5, 0.3126], ["H", 0.5, 0.8333, 0.3126], ["H", 0.5, 0.3333, 0.3126], ["H", 0.6667, 0.6667, 0.3126], ["H", 0.8333, 0.0, 0.3126], ["H", 0.6667, 0.1667, 0.3126], ["H", 0.8333, 0.5, 0.3126], ["H", 0.0, 0.8333, 0.3126], ["H", 0.0, 0.3333, 0.3126], ["Si", 0.0006, 0.5002, 0.998], ["Si", 0.166, 0.8338, 0.9983], ["Si", 0.9991, 0.9986, 0.0096], ["Si", 0.1634, 0.3314, 0.9995], ["Si", 0.332, 0.6667, 0.9997], ["Si", 0.3304, 0.161, 0.9992], ["Si", 0.4988, 0.501, 0.0005], ["Si", 0.6639, 0.8317, 0.9996], ["Si", 0.5005, 0.0015, 0.9996], ["Si", 0.6668, 0.3339, 0.9996], ["Si", 0.8307, 0.6722, 0.9993], ["Si", 0.8336, 0.1705, 0.999], ["C", 0.166, 0.6673, 0.0116], ["C", 0.333, 0.998, 0.0123], ["C", 0.1669, 0.1665, 0.0134], ["C", 0.3308, 0.499, 0.0124], ["C", 0.4993, 0.8343, 0.0123], ["C", 0.498, 0.3323, 0.0115], ["C", 0.6646, 0.6675, 0.0132], ["C", 0.8313, 0.0007, 0.0118], ["C", 0.6671, 0.1676, 0.0127], ["C", 0.8333, 0.503, 0.0112], ["C", 0.0005, 0.8325, 0.0135], ["C", 0.9986, 0.3335, 0.0122], ["Si", 0.167, 0.6668, 0.0496], ["Si", 0.3337, 0.9992, 0.0499], ["Si", 0.1678, 0.1675, 0.0513], ["Si", 0.3325, 0.5002, 0.05], ["Si", 0.4991, 0.8329, 0.05], ["Si", 0.5, 0.333, 0.0498], ["Si", 0.6657, 0.6662, 0.0503], ["Si", 0.8317, 0.0001, 0.051], ["Si", 0.667, 0.1674, 0.0501], ["Si", 0.8331, 0.5002, 0.0494], ["Si", 0.0005, 0.832, 0.0513], ["Si", 0.9994, 0.334, 0.0498], ["C", 0.1667, 0.5, 0.0628], ["C", 0.3333, 0.8333, 0.0628], ["C", 0.1667, 1.0, 0.0628], ["C", 0.3333, 0.3333, 0.0628], ["C", 0.5, 0.6667, 0.0628], ["C", 0.5, 0.1667, 0.0628], ["C", 0.6667, 0.5, 0.0628], ["C", 0.8333, 0.8333, 0.0628], ["C", 0.6667, 1.0, 0.0628], ["C", 0.8333, 0.3333, 0.0628], ["C", 0.0, 0.6667, 0.0628], ["C", 0.0, 0.1667, 0.0628], ["Si", 0.1667, 0.5, 0.1007], ["Si", 0.3333, 0.8333, 0.1007], ["Si", 0.1667, 1.0, 0.1007], ["Si", 0.3333, 0.3333, 0.1007], ["Si", 0.5, 0.6667, 0.1007], ["Si", 0.5, 0.1667, 0.1007], ["Si", 0.6667, 0.5, 0.1007], ["Si", 0.8333, 0.8333, 0.1007], ["Si", 0.6667, 1.0, 0.1007], ["Si", 0.8333, 0.3333, 0.1007], ["Si", 0.0, 0.6667, 0.1007], ["Si", 0.0, 0.1667, 0.1007], ["C", 0.1667, 0.6667, 0.1133], ["C", 0.3333, 0.0, 0.1133], ["C", 0.1667, 0.1667, 0.1133], ["C", 0.3333, 0.5, 0.1133], ["C", 0.5, 0.8333, 0.1133], ["C", 0.5, 0.3333, 0.1133], ["C", 0.6667, 0.6667, 0.1133], ["C", 0.8333, 0.0, 0.1133], ["C", 0.6667, 0.1667, 0.1133], ["C", 0.8333, 0.5, 0.1133], ["C", 0.0, 0.8333, 0.1133], ["C", 0.0, 0.3333, 0.1133], ["Si", 0.1667, 0.6667, 0.1511], ["Si", 0.3333, 0.0, 0.1511], ["Si", 0.1667, 0.1667, 0.1511], ["Si", 0.3333, 0.5, 0.1511], ["Si", 0.5, 0.8333, 0.1511], ["Si", 0.5, 0.3333, 0.1511], ["Si", 0.6667, 0.6667, 0.1511], ["Si", 0.8333, 0.0, 0.1511], ["Si", 0.6667, 0.1667, 0.1511], ["Si", 0.8333, 0.5, 0.1511], ["Si", 0.0, 0.8333, 0.1511], ["Si", 0.0, 0.3333, 0.1511], ["C", 1.0, 0.5, 0.1635], ["C", 0.1667, 0.8333, 0.1635], ["C", 0.0, 0.0, 0.1635], ["C", 0.1667, 0.3333, 0.1635], ["C", 0.3333, 0.6667, 0.1635], ["C", 0.3333, 0.1667, 0.1635], ["C", 0.5, 0.5, 0.1635], ["C", 0.6667, 0.8333, 0.1635], ["C", 0.5, 1.0, 0.1635], ["C", 0.6667, 0.3333, 0.1635], ["C", 0.8333, 0.6667, 0.1635], ["C", 0.8333, 0.1667, 0.1635], ["Si", 1.0, 0.5, 0.2014], ["Si", 0.1667, 0.8333, 0.2014], ["Si", 0.0, 0.0, 0.2014], ["Si", 0.1667, 0.3333, 0.2014], ["Si", 0.3333, 0.6667, 0.2014], ["Si", 0.3333, 0.1667, 0.2014], ["Si", 0.5, 0.5, 0.2014], ["Si", 0.6667, 0.8333, 0.2014], ["Si", 0.5, 1.0, 0.2014], ["Si", 0.6667, 0.3333, 0.2014], ["Si", 0.8333, 0.6667, 0.2014], ["Si", 0.8333, 0.1667, 0.2014], ["C", 0.1667, 0.6667, 0.214], ["C", 0.3333, 0.0, 0.214], ["C", 0.1667, 0.1667, 0.214], ["C", 0.3333, 0.5, 0.214], ["C", 0.5, 0.8333, 0.214], ["C", 0.5, 0.3333, 0.214], ["C", 0.6667, 0.6667, 0.214], ["C", 0.8333, 0.0, 0.214], ["C", 0.6667, 0.1667, 0.214], ["C", 0.8333, 0.5, 0.214], ["C", 0.0, 0.8333, 0.214], ["C", 0.0, 0.3333, 0.214], ["H", 0.1667, 0.6667, 0.2354], ["H", 0.3333, 0.0, 0.2354], ["H", 0.1667, 0.1667, 0.2354], ["H", 0.3333, 0.5, 0.2354], ["H", 0.5, 0.8333, 0.2354], ["H", 0.5, 0.3333, 0.2354], ["H", 0.6667, 0.6667, 0.2354], ["H", 0.8333, 0.0, 0.2354], ["H", 0.6667, 0.1667, 0.2354], ["H", 0.8333, 0.5, 0.2354], ["H", 0.0, 0.8333, 0.2354], ["H", 0.0, 0.3333, 0.2354], ["O", 0.2375, 0.1576, 0.7736], ["O", 0.7202, 0.8171, 0.7677], ["Al", 0.9047, 0.6156, 0.8182], ["Al", 0.0016, 0.9397, 0.6948], ["O", 0.1494, 0.9882, 0.6715], ["Al", 0.0914, 0.7144, 0.8723], ["O", 0.1563, 0.3086, 0.9679], ["Ba", 0.8394, 0.1786, 0.6831], ["O", 0.1491, 0.03, 0.8252], ["O", 0.1873, 0.2196, 0.9146], ["Ba", 0.4031, 0.9981, 0.8269], ["Ba", 0.6424, 0.998, 0.75], ["O", 0.3129, 0.5176, 0.7045], ["O", 0.9903, 0.4949, 0.5824], ["O", 0.6296, 0.4406, 0.7085], ["O", 0.5103, 0.5274, 0.8037], ["O", 0.8147, 0.1594, 0.5817], ["O", 0.9158, 0.5826, 0.6376], ["O", 0.8362, 0.6697, 0.5812], ["Ba", 0.5374, 0.5758, 0.7439], ["O", 0.7833, 0.9952, 0.6443], ["O", 0.154, 0.8363, 0.9663], ["O", 0.2874, 0.5115, 0.8752], ["O", 0.5296, 0.7416, 0.866], ["O", 0.8189, 0.1618, 0.9662], ["Al", 0.1515, 0.5041, 0.6882], ["O", 0.9088, 0.021, 0.8514], ["Al", 0.4062, 0.709, 0.6985], ["Al", 0.3328, 0.4996, 0.8031], ["Ba", 0.2426, 0.7152, 0.7701], ["O", 0.4115, 0.7857, 0.7296], ["O", 0.3097, 0.146, 0.9674], ["O", 0.2849, 0.2268, 0.638], ["Al", 0.4722, 0.5875, 0.8874], ["O", 0.3877, 0.18, 0.7265], ["O", 0.9755, 0.581, 0.848], ["O", 0.5133, 0.0151, 0.9667], ["Ba", 0.2726, 0.2815, 0.6872], ["Ba", 0.7091, 0.0044, 0.8841], ["Ba", 0.4529, 0.321, 0.9329], ["O", 0.0065, 0.0974, 0.707], ["Ba", 0.1657, 0.6472, 0.6223], ["Ba", 0.6661, 0.7967, 0.8174], ["O", 0.4037, 0.0092, 0.7727], ["Al", 0.9952, 0.9183, 0.8451], ["Al", 0.3419, 0.6685, 0.8551], ["O", 0.0771, 0.6418, 0.9046], ["O", 0.2786, 0.7855, 0.8634], ["Al", 0.2473, 0.1902, 0.8078], ["Ba", 0.2899, 0.9205, 0.7069], ["Al", 0.3985, 0.1641, 0.7611], ["Ba", 0.2343, 0.2456, 0.8675], ["Ba", 0.8733, 0.5924, 0.687], ["Ba", 0.9811, 0.8783, 0.7686], ["Ba", 0.8144, 0.4109, 0.7524], ["Ba", 0.0527, 0.0447, 0.948], ["Al", 0.7021, 0.8218, 0.6611], ["O", 0.6393, 0.7013, 0.634], ["Ba", 0.8639, 0.558, 0.9353], ["O", 0.3478, 0.669, 0.9665], ["Al", 0.6685, 0.1666, 0.9519], ["O", 0.5256, 0.4579, 0.8855], ["O", 0.5508, 0.3316, 0.7712], ["O", 0.5343, 0.4905, 0.5795], ["Ba", 0.7452, 0.4288, 0.6043], ["O", 0.8851, 0.7687, 0.824], ["O", 0.4893, 0.0061, 0.5802], ["O", 0.184, 0.3504, 0.5816], ["O", 0.3416, 0.651, 0.8201], ["Ba", 0.0973, 0.2873, 0.7477], ["O", 0.6612, 0.1903, 0.7161], ["Al", 0.561, 0.3949, 0.8039], ["O", 0.316, 0.9693, 0.6279], ["O", 0.2937, 0.5121, 0.77], ["Ba", 0.6973, 0.3736, 0.8663], ["O", 0.1797, 0.8473, 0.5811], ["O", 0.8378, 0.7029, 0.9679], ["O", 0.9852, 0.6388, 0.7866], ["O", 0.0102, 0.4463, 0.7116], ["O", 0.6655, 0.3203, 0.9666], ["O", 0.3629, 0.6792, 0.5829], ["O", 0.2539, 0.6908, 0.6788], ["O", 0.4747, 0.6487, 0.9201], ["Ba", 0.3982, 0.4806, 0.6182], ["O", 0.8501, 0.819, 0.676], ["Al", 0.5455, 0.2525, 0.7053], ["Ba", 0.9499, 0.8288, 0.6229], ["O", 0.8721, 0.2285, 0.7743], ["O", 0.6614, 0.1293, 0.8477], ["O", 0.4543, 0.1671, 0.6746], ["O", 0.1026, 0.39, 0.6602], ["O", 0.3453, 0.1588, 0.5804], ["Ba", 0.0237, 0.2019, 0.6177], ["Al", 0.3094, 0.0889, 0.6509], ["Al", 0.3338, 0.0027, 0.5942], ["O", 0.0591, 0.862, 0.8723], ["O", 0.5029, 0.5174, 0.9677], ["O", 0.2024, 0.3254, 0.8155], ["O", 0.0245, 0.8332, 0.7197], ["O", 0.9788, 0.9967, 0.582], ["Al", 0.5075, 0.6722, 0.9538], ["O", 0.6552, 0.1813, 0.9176], ["Ba", 0.1517, 0.4463, 0.9283], ["O", 0.4231, 0.2505, 0.8226], ["Ba", 0.6402, 0.8939, 0.602], ["Ba", 0.9157, 0.2627, 0.8219], ["Ba", 0.3125, 0.8487, 0.9304], ["O", 0.7328, 0.4541, 0.8171], ["O", 0.6548, 0.8267, 0.9669], ["O", 0.577, 0.8026, 0.6853], ["O", 0.0053, 0.4972, 0.9659]]}, "definitions": "The barrier for holes is the channel's valence edge less the insulator's, and that for electrons is the insulator's conduction edge less the channel's. By our own rule, the glass's valence edge passes over one filled level for every 20 anions, which in oxides usually puts it 0.2 to 0.7 eV under the highest, and with nitrogen can put it further. Its conduction edge passes over up to as many empty levels that are spread over fewer than ten atoms.", "run_times": ["r²SCAN and HSE06 on the channel's crystal (8 atoms): 8 s on 16 vCPUs (Intel Xeon).", "melt, quench and vibrations of the glass with PET-MAD, 6 runs (99 atoms): 1,309 to 2,111 s each on 4 vCPUs (AMD EPYC).", "r²SCAN relaxation of the glass in the DFT code, 6 runs (99 atoms): 98 to 584 s each on 16 vCPUs (AMD EPYC).", "levels of the glass in the DFT code, once with HSE06 and twice with dielectric-dependent PBE0, 6 runs (99 atoms): 202 to 371 s each on 16 vCPUs (AMD EPYC).", "melt and quench of the insulator on the channel with PET-MAD, 10 runs (279 atoms): 486 to 1,387 s each on 16 vCPUs (AMD EPYC, Intel Xeon).", "r²SCAN relaxation of the stack in the DFT code, 10 runs (375 atoms): 350 to 1,085 s each on 16 vCPUs (Intel Xeon)."]}